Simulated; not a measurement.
{"formula": "EuMnSbF", "space_group": "P4/nmm", "property": "altermagnetism and spin splitting", "method": {"name": "r²SCAN", "program": "dft", "known_error": "Its classing of a given order agreed with a second analysis for all 137 antiferromagnets in our tests, so it is as sure as the calculated order and structure."}, "notes": ["These values belong to the calculated collinear order, which may well not be the real one, and another order would have others.", "The values leave out spin–orbit coupling.", "The remaining notes are on the crystal's structure and ground state.", "r²SCAN can make the volume of a compound of divalent Eu 5% too small.", "r²SCAN puts europium's filled 4f states too high, so the real gap may be much wider than r²SCAN's.", "With spin–orbit coupling a gap in r²SCAN is usually too narrow, so it needn't be nearer the real one than the gap without.", "r²SCAN can choose the wrong magnetic order, or give one to a crystal that really has none."], "caution": "The crystal's structure or ground state is in some doubt; see the notes after the results.", "values": {"is_altermagnet": false, "largest_spin_moment_within_a_sphere_μB": 6.73}, "structure": {"origin_choice": 2, "cell": {"a": 4.276, "c": 9.355}, "sites": [["Eu", "2c", 0.25, 0.25, 0.3578], ["Mn", "2a", 0.75, 0.25, 0], ["Sb", "2c", 0.25, 0.25, 0.818], ["F", "2b", 0.75, 0.25, 0.5]], "relaxed_in": "r²SCAN", "starting_structure": "a measured one from the Crystallography Open Database"}, "ground_state": {"method": "r²SCAN", "program": "dft", "energy_above_hull_meV_per_atom": 0, "magnetic_order": "antiferromagnetic", "kind_of_order_is_decided_in_this_method": false}, "notes_on_the_results": {"notes": ["In the calculated order, Mn spins are opposed in all of the Mn–Mn pairs at 3.02 Å and in none at 4.28 Å. In the calculated order, Eu spins are opposed in all of the Eu–Eu pairs at 4.03 Å and in none at 4.28 Å. The real crystal's pattern can be another.", "It isn't an altermagnet, since an inversion takes one spin's atoms to the other's, which makes the two spins' bands the same at every k-point. None of the orders that were searched is one.", "The remaining notes are on the crystal's structure and ground state.", "The magnetic order is undecided, since the lowest states are too close to rank with confidence.", "In its magnetic order, a distortion strains the crystal by up to 0.2%, which is averaged out in the structure that is given."]}}